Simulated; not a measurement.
{"subject": "Diffusion of one Ag adatom on monolayer h-BN under 1.5% of biaxial tension", "series": ["Adatoms on monolayer h-BN under 1.5% of biaxial tension, in which the adatom changes", "Ag adatoms on monolayer h-BN, under strain, in which the biaxial strain changes"], "substrate": "The cell has B₂₅N₂₅ and one adatom, in 12.68 × 12.68 Å at 60°, and is 15.5 Å high. The sheet is free-standing, with no atom held, and its unstrained r²SCAN+rVV10 lattice constant is 2.499 Å. The clean slab was relaxed in each semilocal method, also from one random shake, which found nothing lower by over 0.02 eV.", "method": {"r²SCAN+rVV10": "Plane-wave PAW in the DFT code, with a cutoff of 510 eV (the middle of a smooth one), 2 × 2 k-points centred on Γ, Gaussian smearing of 0.01 eV extrapolated to zero, and a dipole correction. Spin is collinear, with a free moment. Each site and saddle is converged to 0.03 eV/Å on DFT's own forces, and each saddle's DFT curvature along its path is negative or nearly zero, unless a doubt says otherwise. Forces had an SCF tolerance of 1e-6 eV an atom, which is looser than the default. Each energy had the default, and the program's search for lower electronic states.", "rev-vdW-DF2": "Converged in the same way at its own lattice constant (+0.4%), with a cutoff of 510 eV. r²SCAN+rVV10's points didn't give its barriers, so it had a search of its own, from those paths.", "PBEsol": "Converged in the same way at its own lattice constant (+0.2%), with a cutoff of 510 eV. r²SCAN+rVV10's points didn't give its barriers, so it had a search of its own, from those paths.", "HSE06+D3(BJ)": "Single points on r²SCAN+rVV10's structures, at 510 eV, with the search for lower electronic states. D3 has its published weights, under which its coefficients can jump along a path, so the barriers are HSE06's without it. Only each route's highest saddle was repeated.", "search": "The learned potential PET-MAD-S v1.6.0 and then PET-OMat-S v1.0.0, corrected to this case's 20 r²SCAN+rVV10 points, proposed the structures. From 6 unlike places it found 2 sites and traced 2 paths between sites. Exchange with the surface's atoms isn't covered. Every energy here is DFT's, but which sites a saddle joins, and the stability of each point in other directions, rest on that corrected potential.", "left_out": "The energies have no zero-point or thermal part, and no spin–orbit coupling. The cell is neutral, and the surface has no defects but those named."}, "known_errors": ["Against 87 measured barriers on flat faces, mostly of metals, r²SCAN+rVV10's median error is 26% (0.08 eV), more often too high than too low, which misses our mark of 20%. Between cases that share an adatom or a substrate and differ by over 0.1 eV, it has the right order in 169 of 186 pairs, with a mean error of 47% of the mean difference. The measurements have errors too, and those of different laboratories sometimes differ severalfold. Only 9 of them aren't on metals (Ge(001), Si(001), TiO2(110), graphene), and there the median error is 31% (0.09 eV), or 26% in PBEsol.", "Against 26 measured adsorption energies of metal atoms, nearly all on metals, r²SCAN+rVV10's median error is 26% (0.53 eV; always guessing the measured median gives 15%), and it binds too strongly in 21. That misses our mark of 10%.", "A harder search from other starts, begun on another potential, was made for 10 random cases of this sort. It changed 1 of 8 barriers by over 0.03 eV (+0.03 eV), and 1 more had a value in only one of the searches. Rearranged structures are only met by chance, and it met one over 0.1 eV below the usual search's lowest in none of those cases. In one its lowest site was 0.4 eV (15%) higher.", "In 5 random cases on sheets, a wider cell changed barriers by a mean of 0.01 eV (2% of their mean size) and at most 0.02 eV, and adsorption energies by a mean of 0.03 eV (1% of their mean size) and at most 0.08 eV. In 1 case the larger cell gave no barrier."], "meanings": "An adsorption energy is from the clean slab and the free atom, and is negative where the atom binds. A barrier for hopping is the highest saddle on the lowest route that was found from the adatom's lowest site to a copy of it, less that site's energy. A structure counts as rearranged, and not as a site, if an atom of the slab has left its place, or if the adatom lies over 2 Å below where it would touch the slab from above (by covalent radii).", "doubts": ["Some of these results are doubtful; see the notes after them."], "energies_eV": {"barrier for hopping, in the easiest direction": {"r²SCAN+rVV10": 0.004, "rev-vdW-DF2": 0.003, "PBEsol": 0.015}, "adsorption energy": {"r²SCAN+rVV10": -0.3, "rev-vdW-DF2": -0.195, "PBEsol": -0.153, "HSE06+D3(BJ)": -0.231}}, "not_found": ["HSE06 has no barrier for hopping in the easiest direction, as it puts the saddle's structure 0.010 eV below the site's."], "agreement_between_methods": ["The barrier for hopping spans 0.012 eV among these 3 methods.", "The adsorption energy spans 0.147 eV among these 4 methods, or 67% of their mean size.", "They agree on the sign of each energy that more than one of them gives."], "rates_per_second": {"about": "At 25, 100, 250 and 400 °C, for crossing one copy of that saddle from the site that its barrier counts from, by transition-state theory with no tunnelling or recrossing. The prefactors haven't been checked against measurements, and an error of 0.1 eV in a barrier changes a rate 49-fold at 25 °C and 5.6-fold at 400 °C.", "hopping, in the easiest direction": {"prefactor": "6.2e12, 7.8e12, 1.1e13, 1.4e13 (assumed to be kT/h, so these rates may be tenfold off or more)", "note": "The barrier is under 3 kT from 25 °C in r²SCAN+rVV10, rev-vdW-DF2 and PBEsol. The motion is then no longer by separate hops, and the rate is only a scale.", "r²SCAN+rVV10": "5.3e12, 6.9e12, 1.0e13, 1.3e13", "rev-vdW-DF2": "5.5e12, 7.1e12, 1.0e13, 1.3e13", "PBEsol": "3.5e12, 4.9e12, 7.8e12, 1.1e13", "fastest_over_slowest": "1.6, 1.5, 1.3, 1.2"}}, "routes_in_r²SCAN+rVV10": {"barrier for hopping, in the easiest direction": "Routes of this height span the whole plane. On the corrected potential one of them has 3 moves, of 1.0, 0.8 and 1.0 Å, and advances by (1.3, -2.2) Å."}, "sites_and_saddles_in_r²SCAN+rVV10": {"lowest site": {"place": "the site above N", "nearest_neighbours_A": "1 N at 2.69, 2 B at 3.06, 1 B at 3.08", "height_over_the_clean_slab's_outermost_atom_A": 2.68, "most_displaced_atom_of_the_slab": "N, by 0.01 Å", "adatom's_Bader_charge_e": 0.0, "adatom's_Hirshfeld_moment_muB": 0.84, "cell's_moment_muB": 1.0, "highest_filled_and_lowest_empty_level_at_the_sampled_k_points_from_the_vacuum_eV": {"r²SCAN+rVV10": [-4.55, -3.26], "HSE06+D3(BJ)": [-4.52, -2.93]}, "atoms_around_the_adatom_A": "Ag 0.00 0.00 0.00; N 0.02 -0.02 -2.69; B 0.02 1.46 -2.69; B -1.26 -0.75 -2.69; B 1.30 -0.75 -2.69; N -1.25 2.18 -2.69; N -2.52 -0.02 -2.69; N 1.29 2.18 -2.69; N -1.25 -2.21 -2.69; N 2.56 -0.02 -2.69; N 1.29 -2.21 -2.69; B -2.52 1.45 -2.68; B 2.56 1.45 -2.69; B 0.02 -2.95 -2.69"}, "saddle of the hop": {"energy_over_the_lowest_site_eV": 0.004, "place": "0.4 Å from the site above B", "nearest_neighbours_A": "1 B at 2.73, 1 N at 3.00, 1 N at 3.06", "height_over_the_clean_slab's_outermost_atom_A": 2.71, "most_displaced_atom_of_the_slab": "N, by 0.01 Å", "adatom's_Bader_charge_e": 0.01, "adatom's_Hirshfeld_moment_muB": 0.84, "cell's_moment_muB": 1.0, "highest_filled_and_lowest_empty_level_at_the_sampled_k_points_from_the_vacuum_eV": {"r²SCAN+rVV10": [-4.61, -3.34], "HSE06+D3(BJ)": [-4.57, -3.0]}, "adatom's_rough_share_of_the_motion_along_the_path": 0.98, "atoms_around_the_adatom_A": "Ag 0.00 0.00 0.00; B 0.28 0.24 -2.71; N 0.28 -1.23 -2.72; N -0.99 0.97 -2.72; N 1.55 0.97 -2.72; B -0.99 -1.96 -2.72; B -2.26 0.24 -2.72; B 1.55 -1.96 -2.71; N -2.26 -1.23 -2.72; B -0.99 2.44 -2.71; B 2.82 0.24 -2.71; B 1.55 2.44 -2.71; N 2.82 -1.23 -2.71; N 0.28 3.17 -2.71"}}, "in_the_other_searches": {"rev-vdW-DF2": {"lowest site": {"place": "0.4 Å from the site above B", "nearest_neighbours_A": "1 B at 2.98, 1 N at 3.21, 1 N at 3.27", "size_of_the_adatom's_moment_muB": 0.85}, "saddle of the easiest hop": {"place": "0.4 Å from a bond's middle", "nearest_neighbours_A": "1 N at 3.04, 1 B at 3.20, 1 B at 3.41, 1 B at 3.51", "size_of_the_adatom's_moment_muB": 0.86}}, "PBEsol": {"lowest site": {"place": "0.3 Å from a bond's middle", "nearest_neighbours_A": "1 B at 2.61, 1 N at 2.84", "size_of_the_adatom's_moment_muB": 0.81}, "saddle of the easiest hop": {"place": "the site above N", "nearest_neighbours_A": "1 N at 2.68, 1 B at 3.04, 1 B at 3.05, 1 B at 3.06", "size_of_the_adatom's_moment_muB": 0.82}}}, "clean_surface": {"band_edges_on_a_Γ_centred_3x3_mesh_from_the_vacuum_eV": {"r²SCAN+rVV10": [-6.1, -0.86], "HSE06+D3(BJ)": [-6.63, -0.92]}, "the_same_at_the_k_points_of_the_adatom's_runs,_which_can_miss_the_edges": {"r²SCAN+rVV10": [-6.28, -0.86], "HSE06+D3(BJ)": [-6.82, -0.92]}}, "free_atom": {"moment_muB": {"r²SCAN+rVV10": 1.0, "rev-vdW-DF2": 1.0, "PBEsol": 1.0, "HSE06+D3(BJ)": 1.0}}, "notes_on_the_results": {"doubts": ["The search in rev-vdW-DF2 ended with a site or path that DFT hadn't converged and that might change a barrier."]}, "run_times": ["r²SCAN+rVV10 scan of a sheet's lattice constant in the DFT code (2 atoms): 7 s on 8 vCPUs (AMD EPYC).", "r²SCAN+rVV10 relaxation of a clean slab (50 atoms): 41 s on 16 vCPUs (AMD EPYC).", "search for sites and paths on the learned potential PET-MAD-S v1.6.0 (51 atoms): 81 s on 8 vCPUs (AMD EPYC).", "r²SCAN+rVV10 single points that steer the search in the DFT code, 5 runs (51 atoms): 10 to 15 s each on one H100.", "search for sites and paths on the learned potential PET-OMat-S v1.0.0, corrected to the DFT points so far, 12 runs (51 atoms): 64 to 181 s each on 8 vCPUs (AMD EPYC, Intel Xeon).", "r²SCAN+rVV10 points that settle a minimum, and its search for lower states, in the DFT code, 2 runs (51 atoms): 26 to 29 s each on one H100.", "r²SCAN+rVV10 points that settle a saddle, and its search for lower states, in the DFT code, 2 runs (51 atoms): 28 to 29 s each on one H100.", "r²SCAN+rVV10 single point of a clean slab, with the search for lower states, in the DFT code (50 atoms): 85 s on 16 vCPUs (Intel Xeon).", "r²SCAN+rVV10 states of a free atom in the DFT code (1 atoms): 31 s on 8 vCPUs (AMD EPYC).", "r²SCAN+rVV10 single point of a clean slab, for its band edges, in the DFT code (50 atoms): 13 s on one H100.", "r²SCAN+rVV10 single points for the adatom's vibrations in the DFT code, 2 runs (51 atoms): 18 to 19 s each on one H100.", "rev-vdW-DF2 scan of a sheet's lattice constant in the DFT code (2 atoms): 8 s on 8 vCPUs (AMD EPYC).", "rev-vdW-DF2 relaxation of a clean slab, 2 runs (50 atoms): 16 to 57 s each on 16 vCPUs (AMD EPYC 9755, Intel Xeon 6975P-C).", "rev-vdW-DF2 single point of a clean slab, with the search for lower states, in the DFT code (50 atoms): 41 s on 16 vCPUs (Intel Xeon).", "rev-vdW-DF2 states of a free atom in the DFT code (1 atoms): 23 s on 8 vCPUs (AMD EPYC).", "rev-vdW-DF2 points that settle a minimum, and its search for lower states, in the DFT code, 4 runs (51 atoms): 22 to 64 s each on one H100.", "rev-vdW-DF2 points that settle a saddle, and its search for lower states, in the DFT code, 6 runs (51 atoms): 42 to 90 s each on one H100.", "rev-vdW-DF2 single points that steer the search in the DFT code (51 atoms): 11 s on one H100.", "PBEsol scan of a sheet's lattice constant in the DFT code (2 atoms): 7 s on 8 vCPUs (AMD EPYC).", "PBEsol relaxation of a clean slab, 2 runs (50 atoms): 7 to 58 s each on 16 vCPUs (AMD EPYC 9755).", "PBEsol single point of a clean slab, with the search for lower states, in the DFT code (50 atoms): 41 s on 16 vCPUs (Intel Xeon).", "PBEsol states of a free atom in the DFT code (1 atoms): 12 s on 8 vCPUs (AMD EPYC).", "PBEsol points that settle a minimum, and its search for lower states, in the DFT code, 4 runs (51 atoms): 22 to 33 s each on one H100.", "PBEsol points that settle a saddle, and its search for lower states, in the DFT code, 4 runs (51 atoms): 25 to 32 s each on one H100.", "PBEsol single points that steer the search in the DFT code (51 atoms): 9 s on one H100.", "HSE06+D3(BJ) single point of a clean slab, with the search for lower states, in the DFT code (50 atoms): 25 s on one H100.", "HSE06+D3(BJ) states of a free atom in the DFT code (1 atoms): 24 s on 8 vCPUs (AMD EPYC).", "HSE06+D3(BJ) single point of a clean slab, for its band edges, in the DFT code (50 atoms): 9 s on one H100.", "HSE06+D3(BJ) single points, with the search for lower states, in the DFT code (51 atoms): 28 s on one H100."]}